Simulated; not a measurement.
{"formula": "Ba2Cu2O3", "space_group": "C2/m", "property": "quasiparticle band gap", "method": {"name": "G₀W₀ from r²SCAN with the DFT code's correction for the incomplete basis, without phonons or spin–orbit coupling, but for the values that name the coupling", "program": "The DFT code, with the basis correction from", "known_error": "In our tests on 40 compounds of Cu, G₀W₀ from r²SCAN with the basis correction and the self-energy's diagonal alone missed 26 measured band gaps by 0.3 eV on average (by 14% in the median) and by 0.8 at worst, and was too wide in 6 and too narrow in 20. It lay from 0.19 eV below to 0.78 eV above the 14 measured optical gaps, which excitons can lower, and differed from them by 7% in the median. Spin–orbit coupling was included in those tests."}, "notes": ["For the gap with spin–orbit coupling, each band edge is moved as the coupling moves it in r²SCAN.", "Excitons absorb light below this gap: by some tens of meV in a covalent semiconductor, by up to several tenths of an eV in an oxide, and by 1 to 4 eV where molecular ions or separate groups, such as NO₂⁻ or VO₄³⁻, hold them.", "Coordinates of k are in the reciprocal axes of the conventional cell.", "The remaining notes are on the crystal's structure and ground state.", "r²SCAN binds monovalent Cu in oxides too weakly against divalent Cu and the metal, by about 0.1 eV for each Cu atom in our test against measurement. So it makes Cu₂O unstable against CuO and Cu, though the real one is stable."], "caution": "Some of these results are doubtful; see the notes after them.", "values": {"band_gap_eV": 3.7, "gap_type": "indirect", "valence_top_at": "zone-boundary point k = (0.5, 0.5, 0)", "conduction_bottom_at": "Γ", "least_direct_gap_eV": 3.91, "least_direct_gap_at": "Γ", "numerical_error_eV": 0.25, "quasiparticle_weight_at_valence_top": 0.69, "quasiparticle_weight_at_conduction_bottom": 0.76, "gap_between_the_same_states_in_r²SCAN_eV": 2.17, "gap_between_the_same_states_with_bare_exchange_eV": 12.7, "band_gap_with_spin_orbit_eV": 3.66, "valence_top_with_spin_orbit_at": "zone-boundary point k = (1, 0, −0.5)", "least_direct_gap_with_spin_orbit_eV": 3.89}, "structure": {"cell": {"a": 13.34, "b": 4.073, "c": 5.584, "beta": 103.07}, "sites": [["Ba", "4i", 0.3659, 0, 0.7061], ["Cu", "4i", 0.0839, 0, 0.7866], ["O", "2a", 0, 0, 0], ["O", "4i", 0.17, 0, 0.59]], "relaxed_in": "r²SCAN", "starting_structure": "a calculated one from the Alexandria database"}, "ground_state": {"method": "r²SCAN", "program": "dft", "energy_above_hull_meV_per_atom": 41, "band_gap_eV": 2.17, "magnetic_order": "none"}, "notes_on_the_results": {"notes": ["In r²SCAN the valence-band top is at the zone-boundary point k = (1, 0, −0.5), where G₀W₀'s band is too near its own top to tell which is higher.", "On 48 k-points, with the screening and the empty bands cut off at 100 eV, G₀W₀'s gap is an unconverged 3.42 eV between the final edge states. Extrapolating the mesh, from 20 and 48 points, changes that by 0.00 eV. The DFT code's own correction for the incomplete basis, taken from two further runs on that finer mesh, one without it and one with it and with the program's own choice of bands and screening cutoff, changes it by +0.28 eV. The numerical error is about ±0.25 eV, mostly from the basis. The basis's share of that error isn't measured for this crystal, but is taken as 40% of the correction, and at least 0.25 eV.", "The compact d levels of Cu converge very slowly with the basis in GW, so where they form a band edge, the gap rests on the DFT code's correction for that basis, and may be off by a few tenths of an eV.", "As is usual, this G₀W₀ takes only the self-energy's diagonal, and linearises the quasiparticle equation. The weights Z are from the runs without the basis correction.", "The DFT code gives the quasiparticle levels and their correction for the basis, and our own scripts extrapolate them in k-points and interpolate them onto a denser mesh of k-points."]}, "run_times": {"this_property": ["G₀W₀@r²SCAN quasiparticle energies with their ground state (7 atoms, 20 k-points, 374 bands, 100 eV screening cutoff): 17 s on 4 vCPUs (AMD EPYC).", "G₀W₀@r²SCAN quasiparticle energies with their ground state (7 atoms, 48 k-points, 374 bands, 100 eV screening cutoff): 15 s on 16 vCPUs (AMD EPYC).", "r²SCAN single point with band energies, 2 runs (7 atoms, 72 k-points): 8 s (bands at 1 k-point) and 9 s (bands at 17 k-points) on 4 vCPUs (AMD EPYC).", "G₀W₀@r²SCAN quasiparticle energies without the basis correction, with their ground state (7 atoms, 48 k-points, 374 bands, 100 eV screening cutoff): 40 s on 4 vCPUs (AMD EPYC).", "G₀W₀@r²SCAN quasiparticle energies with the basis correction, with their ground state (7 atoms, 48 k-points, 243 bands, 100 eV screening cutoff): 40 s on 4 vCPUs (AMD EPYC).", "r²SCAN+SOC single point with band energies (7 atoms, 72 k-points, with a search for the band edges over many further k-points): 12 s on 16 vCPUs (AMD EPYC).", "Together these used 15 vCPU-minutes."]}}